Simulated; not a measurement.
{"formula": "C12H8O4", "space_group": "C2/c", "property": "refractive index and optical absorption", "method": {"name": "r²SCAN+rVV10 by independent particles, moved to HSE06's gap, without excitons, local fields, phonons or spin–orbit coupling", "program": "dft", "known_error": "In our tests on three crystals of molecules or rare-gas atoms the refractive index was 6 to 9% too high, partly because their relaxed cells are denser than the measured ones."}, "notes": ["Local fields, which are strong in a molecule or a molecular ion, would lower the index most along its bonds, and can halve the birefringence, though they hardly changed a carbonate's.", "The onsets rest on HSE06's gap, which is too narrow in such crystals, and leave out excitons, which lower a real edge and so take back much of that error, or reverse it. In our two tests, that gap lay 0.3 and 0.4 eV above the measured edge of absorption.", "Coordinates of k are in the reciprocal axes of the conventional cell.", "The remaining notes are on the crystal's structure and ground state.", "In a crystal of molecules, the gap in r²SCAN+rVV10 was typically 35 to 45% narrower than by G₀W₀ in our tests."], "values": {"refractive_index_at_long_wavelengths": 1.93, "electronic_permittivity": 3.73, "refractive_index_at_589_nm": 2.04, "refractive_index_at_589_nm_by_polarisation": {"at 42° from c": 1.57, "at 36° from a": 2.05, "along b": 2.42}, "birefringence_at_long_wavelengths": 0.689, "birefringence_at_589_nm": 0.852, "abbe_number": 9.6, "onset_of_direct_absorption_at_1_per_μm_eV": 3.11, "onset_above_band_gap_eV": 0.13, "onset_of_direct_absorption_at_10_per_μm_eV": 3.61, "direct_absorption_at_589_nm_per_μm": 0, "efficiency_of_an_ideal_solar_cell_0.5_μm_thick_by_direct_absorption_percent": 3.2}, "structure": {"cell": {"a": 4.95, "b": 18.853, "c": 9.367, "beta": 96.34}, "sites": [["C", "8f", 0.0979, 0.1096, 0.1995], ["C", "8f", 0.1024, 0.0197, 0.7021], ["C", "8f", 0.1036, 0.148, 0.7042], ["C", "8f", 0.1721, 0.1746, 0.1241], ["C", "8f", 0.1955, 0.046, 0.1545], ["C", "8f", 0.2027, 0.0851, 0.6569], ["H", "8f", 0.0628, 0.2869, 0.9887], ["H", "8f", 0.1405, 0.4147, 0.4153], ["H", "8f", 0.1861, 0.1978, 0.6711], ["H", "8f", 0.1584, 0.4538, 0.9235], ["O", "8f", 0.0148, 0.2247, 0.1001], ["O", "8f", 0.0873, 0.3284, 0.9231]], "relaxed_in": "r²SCAN+rVV10", "starting_structure": "a measured one from the Crystallography Open Database"}, "ground_state": {"method": "r²SCAN+rVV10", "program": "dft", "energy_above_hull_meV_per_atom": 182, "magnetic_order": "none"}, "notes_on_the_results": {"notes": ["Every transition is moved up by 0.63 eV, which makes the least direct gap 3.11 eV, as in HSE06. The band gap in HSE06 is 2.98 eV, and without phonons nothing is absorbed between the two.", "The transition across r²SCAN+rVV10's least direct gap, at a point near k = (0.49, 0.45, −0.11), is weak: its Kane energy 2|p|²/m is 0.37 eV, as a mean over polarisations. The first transition at that point whose mean Kane energy is 1 eV or more lies 0.53 eV higher.", "Some polarisation reaches 1 per μm at 3.11 eV, and at 3.45 eV all of them do, a spread of 0.34 eV. The first polarisation lies at 35° from a and the last at 40° from c, 89° apart.", "Up to 10 eV, the mean ε₂, smoothed by 0.1 eV, has peaks of 4.4 at 4.0 eV, 5.7 at 4.6 eV, 1.4 at 6.9 eV and 1.9 at 8.6 eV.", "Sunlight (AM1.5G) offers 2.0 mA/cm² above the band gap of 2.98 eV, of which a film 500 nm thick on a mirror, with no reflection at its front, absorbs 1.3 by direct transitions. With only the radiative loss of a perfect absorber with that gap, a film's efficiency would be 3.2%.", "The remaining notes are on the crystal's structure and ground state.", "Its volume ends 7% smaller than in the measured structure from which it began. The calculation leaves out thermal and zero-point expansion."]}, "run_times": {"this_property": ["HSE06 single point with band energies (48 atoms, 24 k-points, bands at 6 k-points): 34 s on 16 vCPUs (Intel Xeon).", "r²SCAN+rVV10 single point with independent-particle optics (48 atoms, 45 k-points, 190 bands, k·p interpolation between the k-points): 28 s on 16 vCPUs (Intel Xeon).", "r²SCAN+rVV10 single point with independent-particle optics (48 atoms, 45 k-points, 1 k-point for the optics, 61 empty bands): 20 s on 16 vCPUs (Intel Xeon).", "Together these used 22 vCPU-minutes."]}}